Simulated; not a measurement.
{"formula": "Ba4Pd3In", "space_group": "Pmm2", "property": "optical response and colour of a metal", "method": {"name": "r²SCAN", "program": "dft", "known_error": "In our tests on 21 metals, its reflectance near 633 nm missed the measured one by 4 percentage points in the median, but by 19 to 28 in copper, TiN and AuAl₂, and in an earlier test by 38 in VN."}, "notes": ["The spectrum is that of independent particles, without local fields or spin–orbit coupling. The free electrons' damping isn't calculated, but taken as 0.1 eV. The transitions between bands are smeared by 0.1 eV, and their lifetimes, which would smooth peaks and dips, are left out.", "A reflectance is a flat surface's at normal incidence, and the colour is that of its mirror reflection in daylight. They and ε are means over polarisations. The film is free-standing and has that mean ε, and the sunlight is AM1.5G. The sphere is far smaller than the wavelength, and a value for a range is a mean over photon energy.", "The lowest plasmon is taken as the first energy at which ε₁ rises through zero with an ε₂ under 2, or under 5 if that zero is sharp. The strongest peak of energy loss can lie far higher."], "values": {"unscreened_plasma_energy_of_free_electrons_eV": 2.42, "least_unscreened_plasma_energy_over_polarisations_eV": 1.43, "polarisation_of_plasmon_and_onset": "along b", "lowest_plasmon_eV": 6.13, "interband_onset_eV": null, "reflectance_percent": {"450 nm": 41, "550 nm": 41, "633 nm": 46, "650 nm": 46}, "permittivity_at_633_nm": {"ε1": 1.5, "ε2": 11}, "interband_ε2": {"0.5 eV": 41, "0.75 eV": 26, "1 eV": 17, "1.25 eV": 16, "1.5 eV": 13, "2 eV": 11, "3 eV": 10, "5 eV": 3.2}, "colour_CIELAB": {"L*": 71, "a*": 2, "b*": 1, "C*": 3}, "sunlight_absorbed_by_an_opaque_piece_percent": 51, "daylight_through_a_10_nm_film_percent": 38, "width_of_hyperbolic_range_eV": 0.0, "absorption_of_a_small_sphere_in_water_um2_per_um3": {"400 to 700 nm": 22, "700 to 1350 nm": 8.4}, "mean_interband_ε2_from_800_to_2500_nm": 21}, "structure": {"cell": {"a": 4.56, "b": 4.94, "c": 11.883}, "sites": [["Ba", "1a", 0, 0, 0], ["Ba", "1b", 0, 0.5, 0.3066], ["Ba", "1c", 0.5, 0, 0.5125], ["Ba", "1d", 0.5, 0.5, 0.7703], ["Pd", "1a", 0, 0, 0.7049], ["Pd", "1b", 0, 0.5, 0.5776], ["Pd", "1c", 0.5, 0, 0.2015], ["In", "1d", 0.5, 0.5, 0.0938]], "relaxed_in": "r²SCAN", "starting_structure": "a calculated one from the Alexandria database"}, "ground_state": {"method": "r²SCAN", "program": "dft", "energy_above_hull_meV_per_atom": 52, "magnetic_order": "none"}, "notes_on_the_results": {"notes": ["The free electrons' plasma energy is 2.42 eV (2.6 along a, 3.0 along b and 1.4 along c). The plasmon is given for light polarised along b, where the crystal conducts best. That polarisation's ε₁ first rises through zero at 2.37 eV, but with an ε₂ of 7.5 that is too damped to count as a plasmon. The lowest zero that is sharp, or has little loss, is the plasmon at 6.13 eV. By axis, the lowest plasmons are: none under 8 eV (a zero at 1.19 eV is too damped) along a, 6.13 eV (a zero at 2.37 eV is too damped) along b and none under 8 eV (a zero at 0.19 eV is too damped) along c.", "For light polarised along b, the ε₂ of the transitions between bands is already over 1 at 0.3 eV, the lowest energy that is looked at, so no onset is given. A clear window, in which it stays under 1 just above the plasmon, is looked for only where the plasmon lies under 5 eV.", "At 633 nm, by axis, ε is 2.1 + 10i along a, −4.2 + 7.8i along b and 6.7 + 15i along c. Depending on the polarisation, it reflects 40% along a, 53% along b and 44% along c, a contrast of 13 points.", "The absorption of a small sphere of it in water has no strong, clear peak between 0.5 and 5 eV, but rises to 120 μm² per μm³ by 5 eV. The sphere's plasmon needs ε₁ near −3.5 and a small ε₂.", "From 0.3 eV, the lowest energy that is looked at, to 2.37 eV, ε₁ is negative for one polarisation and positive for another, and that is the widest of several such stretches. But to count as hyperbolic it has to be larger in size than ε₂ in both, and no such range is 0.05 eV wide. Within that stretch it comes nearest at 0.96 eV, where ε is −4.2 + 17i along a, −20 + 24i along b and 14 + 16i along c."]}, "run_times": {"this_property": ["r²SCAN single point with independent-particle optics (8 atoms, 240 k-points, 120-point k-mesh for the optics, 162 bands, k·p interpolation between the k-points): 2.4 min on 4 vCPUs (AMD EPYC)."]}}